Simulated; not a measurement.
{"formula": "Mg5Ag4Sn", "space_group": "P4/mmm", "property": "Mössbauer parameters", "of": {"nucleus": "119Sn"}, "method": {"name": "r²SCAN", "program": "dft", "known_error": "In our tests its isomer shifts missed 27 measured ones by 0.12 mm/s on average, and its splittings were typically a quarter off, and too large for tin(II)."}, "notes": ["The parameters are for atoms at rest. Velocities are for the γ ray of 23.87 keV. The splitting has the sign of eQVzz, for the excited level's tabulated quadrupole moment Q of −132 mb (Stone, IAEA, INDC(NDS)-0833, 2021).", "The isomer shift is against CaSnO₃ or SnO₂, from the density at the nucleus by a straight line that is fitted to the measured shifts of 27 sites. How well it ranks similar crystals hasn't been tested.", "Spin–orbit coupling is left out, which can move the gradients at and beside Sn. In our tests it moved some heavy elements' by next to nothing, and Bi's in Bi₂Se₃ by over half."], "structure": {"cell": {"a": 3.331, "c": 17.251}, "sites": [["Mg", "1a", 0, 0, 0], ["Mg", "2g", 0, 0, 0.1889], ["Mg", "2g", 0, 0, 0.378], ["Ag", "2h", 0.5, 0.5, 0.0948], ["Ag", "2h", 0.5, 0.5, 0.2827], ["Sn", "1d", 0.5, 0.5, 0.5]], "relaxed_in": "r²SCAN", "starting_structure": "a calculated one from the Alexandria database"}, "values": {"sites": {"Sn": {"isomer_shift_mm_per_s": 2.5, "quadrupole_splitting_mm_per_s": 0.46, "Vzz_1e21_V_per_m2": -5.53, "asymmetry": 0, "Vzz_axis": "along c"}}}, "ground_state": {"method": "r²SCAN", "program": "dft", "energy_above_hull_meV_per_atom": 34, "magnetic_order": "none"}, "notes_on_the_results": {"notes": ["At Sn, a coarser mesh of k-points changes the quadrupole splitting by 0.08 mm/s.", "By Löwdin's projections, Sn's valence shell holds 1.78 s and 3.43 p electrons, of which the p orbital along the axis of Vzz holds 1.37 electrons, and the two across it 1.03 each on average. These counts move charge from anions to cations, so they compare only between sites with like neighbours, and to about 0.03 electron. In our tests such counts followed large changes of a gradient, but not always those of about 10%. In a few test crystals an s electron was worth about +3.6 mm/s of shift, and a p electron −0.4."]}, "run_times": {"this_property": ["r²SCAN single point with electric field gradients (10 atoms, 2,028 k-points): 13 s on 16 vCPUs (AMD EPYC).", "r²SCAN single point with electric field gradients (10 atoms, 968 k-points): 31 s on 4 vCPUs (AMD EPYC).", "r²SCAN single point (10 atoms, 484 k-points): 23 s on 4 vCPUs (AMD EPYC).", "Together these used 7.1 vCPU-minutes."]}}